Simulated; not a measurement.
{"material": "amorphous Pr₀.₇Zr₀.₃O₁N₀.₄₃ on GaN", "family": "amorphous insulators on GaN and silicon carbide", "design": {"channel": "GaN", "host": "Pr", "guest": "Zr", "share": 0.3, "nitrogen": 0.3}, "what": "one cell of amorphous Pr₀.₇Zr₀.₃O₁N₀.₄₃", "formula": "Pr28Zr12N18O39", "method": "Quenched from the melt with the learned potential PET-MAD, which also gave the vibrations, and relaxed with its cell in r²SCAN (our DFT code). The gap with vibrations is from one snapshot, so its difference from the gap at rest is noisy. A gap is at Γ. It passes over one filled level for every 20 anions, and up to as many empty ones that are spread over fewer than ten atoms. The optical permittivity is from r²SCAN in VASP.", "check_against_measurements": {"summary": "Barriers for holes were compared with 18 photoemission values from three groups, mostly of simple oxides on GaN. A change of insulator within one group's values was 0.63 eV off, against 1.03 eV for predicting no change, but among the metal oxides alone it was hardly better than predicting no change. Barriers for electrons failed the same check (1.6 eV off, no better than no change), and oxynitrides, the interface's own dipole and the other properties are unchecked.", "properties": {"barrier for holes": {"bar": "missed, with an error in a change of 0.63 eV, where 0.5 was allowed and predicting no change gives 1.03", "least_change_taken_as_resolved": "0.65 eV"}}, "failed": {"barrier for electrons": "an error in a change of 1.63 eV, against a bar of 0.50 and 1.60 for predicting no change"}}, "known_limit": "Against 12 measured cases on GaN and SiC, ten of this method's conduction edges were within about 0.8 eV, as often high as low. MgO's was about 3 eV too low, and that of an oxide of Al and Ti 1.5 eV too high. So a change in the barrier for electrons between insulators was no better than predicting none. Where our DFT code holds a lanthanide's 4f shell in the core, it uses pslibrary's PAW files with an added f projector. That projector was set by agreement with VASP, so a repeat in VASP isn't wholly independent.", "caveats": ["The learned potential treated Pr as La. DFT has Pr with its 4f shell in the core, so the edges leave out any 4f levels.", "By our own rule, a cell is partly crystallised if its cations' strongest Bragg peak is over half a perfect crystal's. Glassy ones have 0.15 to 0.4 of it, and some lie between.", "The hybrid's gaps of these glasses can miss those of real films by about 2 eV either way. Silica's is 9.9 eV against a measured 8.9 (Afanas'ev and Stesmans, 2000), and MgO's barriers on GaN are 2.3 eV for holes and 0.1 for electrons, against a measured 1.2 and 2.8 (Supardan and colleagues, 2019)."], "quench_ps": 13.8, "partly_crystallised": false, "density_g_cm3": 5.873, "optical_permittivity_zz": 4.892, "gap_ev": {"r2scan": 2.69, "hse06": 3.395, "dielectric_dependent_pbe0": 3.792, "dielectric_dependent_pbe0_with_vibrations": 3.671}, "cations": {"Pr": {"anions_around": 6.0, "median_bond_angstrom": 2.446}, "Zr": {"anions_around": 5.083, "median_bond_angstrom": 2.107}}, "largest_force_left_ev_angstrom": 0.259, "structure_from_learned_potential": {"lattice_angstrom": [[12.001, 0.0, 0.0], [0.0, 12.001, 0.0], [0.0, 0.0, 12.001]], "sites_fractional": [["N", 0.6088, 0.3358, 0.5372], ["Pr", 0.1647, 0.4187, 0.0411], ["O", 0.0834, 0.0538, 0.5832], ["Zr", 0.0183, 0.0476, 0.4169], ["Pr", 0.4965, 0.4221, 0.8646], ["O", 0.4716, 0.64, 0.8748], ["O", 0.1583, 0.5256, 0.8599], ["Zr", 0.292, 0.8462, 0.3523], ["O", 0.1573, 0.3031, 0.5626], ["N", 0.8705, 0.0134, 0.7291], ["O", 0.7533, 0.5604, 0.0823], ["O", 0.2364, 0.7768, 0.9377], ["N", 0.607, 0.4339, 0.3021], ["O", 0.6319, 0.7213, 0.3197], ["Pr", 0.738, 0.424, 0.6719], ["Pr", 0.4458, 0.4022, 0.1768], ["O", 0.785, 0.8056, 0.0629], ["O", 0.8713, 0.3764, 0.5346], ["Pr", 0.1354, 0.8805, 0.0738], ["Zr", 0.7983, 0.0041, 0.5761], ["N", 0.446, 0.7974, 0.6518], ["O", 0.3217, 0.0284, 0.8154], ["Pr", 0.8579, 0.9779, 0.16], ["Pr", 0.6306, 0.1848, 0.1044], ["Pr", 0.9671, 0.5013, 0.4022], ["O", 0.6743, 0.5836, 0.5651], ["N", 0.6498, 0.0906, 0.6265], ["Zr", 0.1489, 0.1541, 0.2028], ["O", 0.9583, 0.4353, 0.065], ["O", 0.0572, 0.6303, 0.2728], ["O", 0.0218, 0.7345, 0.9753], ["O", 0.3748, 0.532, 0.6389], ["Pr", 0.5205, 0.9421, 0.5412], ["Pr", 0.782, 0.4064, 0.9617], ["O", 0.4198, 0.1141, 0.5506], ["Zr", 0.5323, 0.2269, 0.6369], ["Pr", 0.2328, 0.404, 0.7127], ["O", 0.8613, 0.3631, 0.289], ["N", 0.2508, 0.7678, 0.2093], ["Pr", 0.9766, 0.2303, 0.6326], ["Zr", 0.0172, 0.7914, 0.3549], ["O", 0.0888, 0.2344, 0.0467], ["N", 0.44, 0.9389, 0.3514], ["O", 0.379, 0.2844, 0.7183], ["N", 0.6169, 0.2944, 0.7725], ["Pr", 0.0516, 0.8471, 0.615], ["Zr", 0.9511, 0.2966, 0.1699], ["O", 0.559, 0.1065, 0.9529], ["N", 0.283, 0.5223, 0.1639], ["N", 0.1087, 0.3274, 0.2434], ["Pr", 0.4968, 0.4748, 0.4637], ["Pr", 0.3612, 0.6731, 0.0593], ["Zr", 0.1206, 0.6875, 0.8397], ["O", 0.1601, 0.495, 0.4215], ["N", 0.2046, 0.7533, 0.7014], ["Zr", 0.2232, 0.6028, 0.2997], ["O", 0.6868, 0.8072, 0.8316], ["Pr", 0.2519, 0.122, 0.654], ["Pr", 0.7694, 0.7253, 0.4578], ["O", 0.4829, 0.8294, 0.034], ["Pr", 0.6038, 0.6912, 0.71], ["O", 0.9838, 0.834, 0.1945], ["Pr", 0.5589, 0.8701, 0.2119], ["Pr", 0.3863, 0.8513, 0.8373], ["O", 0.5307, 0.603, 0.1357], ["Pr", 0.3644, 0.1471, 0.9714], ["Pr", 0.4048, 0.142, 0.3478], ["Zr", 0.2049, 0.3285, 0.3946], ["Pr", 0.9932, 0.1567, 0.9056], ["Pr", 0.8701, 0.8515, 0.8725], ["Pr", 0.7092, 0.1273, 0.8144], ["N", 0.3696, 0.348, 0.3685], ["N", 0.1356, 0.8926, 0.4154], ["N", 0.3167, 0.6931, 0.4269], ["O", 0.6731, 0.0273, 0.2123], ["Pr", 0.6373, 0.6929, 0.9833], ["O", 0.4446, 0.1988, 0.1592], ["N", 0.8816, 0.1348, 0.4887], ["Pr", 0.9226, 0.6511, 0.1208], ["N", 0.992, 0.1059, 0.2437], ["N", 0.9042, 0.9073, 0.432], ["O", 0.9783, 0.7384, 0.7565], ["O", 0.6934, 0.8567, 0.5721], ["Pr", 0.7512, 0.2723, 0.4142], ["O", 0.8639, 0.2795, 0.8017], ["O", 0.6857, 0.5324, 0.8352], ["O", 0.1289, 0.2285, 0.7799], ["O", 0.8335, 0.2187, 0.0529], ["Zr", 0.6698, 0.5716, 0.236], ["O", 0.3427, 0.3474, 0.9735], ["O", 0.5992, 0.3669, 0.0229], ["Zr", 0.3259, 0.6889, 0.6], ["O", 0.968, 0.9838, 0.9921], ["O", 0.2371, 0.0511, 0.0933], ["N", 0.2105, 0.147, 0.3627], ["O", 0.8305, 0.6111, 0.3019], ["O", 0.9736, 0.6875, 0.4874]]}, "structure_after_r2scan": {"lattice_angstrom": [[12.134, -0.13, -0.288], [-0.13, 11.555, -0.047], [-0.288, -0.047, 11.94]], "sites_fractional": [["N", 0.6077, 0.3971, 0.5608], ["Pr", 0.1584, 0.4452, 0.0283], ["O", 0.0894, 0.0544, 0.5793], ["Zr", 0.0276, 0.0544, 0.4123], ["Pr", 0.4836, 0.4121, 0.8701], ["O", 0.4694, 0.6192, 0.8915], ["O", 0.1741, 0.512, 0.8373], ["Zr", 0.292, 0.857, 0.3441], ["O", 0.1511, 0.3039, 0.5726], ["N", 0.8469, 0.9689, 0.671], ["O", 0.7589, 0.5345, 0.0934], ["O", 0.2633, 0.7846, 0.9274], ["N", 0.6051, 0.3942, 0.3068], ["O", 0.6202, 0.6495, 0.3646], ["Pr", 0.7526, 0.4425, 0.6946], ["Pr", 0.4424, 0.3912, 0.1688], ["O", 0.8173, 0.778, 0.0261], ["O", 0.8772, 0.393, 0.5552], ["Pr", 0.1413, 0.8506, 0.071], ["Zr", 0.7932, 0.0151, 0.5162], ["N", 0.4446, 0.8275, 0.6688], ["O", 0.3393, 0.0529, 0.8253], ["Pr", 0.8501, 0.9717, 0.1284], ["Pr", 0.603, 0.1346, 0.087], ["Pr", 0.9739, 0.5019, 0.414], ["O", 0.734, 0.6415, 0.6407], ["N", 0.6595, 0.1318, 0.5785], ["Zr", 0.1427, 0.1588, 0.1999], ["O", 0.9503, 0.3785, 0.0496], ["O", 0.0623, 0.6242, 0.2773], ["O", 0.0802, 0.6461, 0.0037], ["O", 0.4032, 0.5739, 0.6216], ["Pr", 0.5207, 0.9667, 0.5456], ["Pr", 0.7548, 0.3743, 0.9736], ["O", 0.417, 0.1353, 0.5568], ["Zr", 0.5335, 0.2616, 0.6358], ["Pr", 0.2382, 0.4671, 0.6633], ["O", 0.8414, 0.3896, 0.2958], ["N", 0.2565, 0.769, 0.2011], ["Pr", 0.9819, 0.2266, 0.6372], ["Zr", 0.0113, 0.7877, 0.3514], ["O", 0.1424, 0.2435, 0.0444], ["N", 0.4395, 0.9528, 0.359], ["O", 0.3787, 0.3239, 0.7094], ["N", 0.6223, 0.2902, 0.7808], ["Pr", 0.0403, 0.8517, 0.6157], ["Zr", 0.9265, 0.2892, 0.1972], ["O", 0.5862, 0.0519, 0.9148], ["N", 0.2877, 0.5232, 0.1671], ["N", 0.0834, 0.3363, 0.2649], ["Pr", 0.4897, 0.5067, 0.4412], ["Pr", 0.3751, 0.6733, 0.0601], ["Zr", 0.1479, 0.6862, 0.8375], ["O", 0.171, 0.5046, 0.4507], ["N", 0.1871, 0.6975, 0.6708], ["Zr", 0.2289, 0.6006, 0.3001], ["O", 0.6413, 0.8077, 0.8395], ["Pr", 0.2575, 0.1409, 0.6684], ["Pr", 0.7737, 0.7249, 0.4742], ["O", 0.5101, 0.82, 0.067], ["Pr", 0.567, 0.6655, 0.724], ["O", 0.9852, 0.8301, 0.1835], ["Pr", 0.57, 0.8442, 0.2696], ["Pr", 0.4573, 0.8984, 0.8702], ["O", 0.5461, 0.5826, 0.1488], ["Pr", 0.3035, 0.1634, 0.9803], ["Pr", 0.4005, 0.1565, 0.3513], ["Zr", 0.1979, 0.3298, 0.4028], ["Pr", 0.9872, 0.1857, 0.9321], ["Pr", 0.8365, 0.844, 0.8353], ["Pr", 0.7216, 0.1144, 0.7865], ["N", 0.3566, 0.3637, 0.3682], ["N", 0.1403, 0.879, 0.4177], ["N", 0.3399, 0.7017, 0.4139], ["O", 0.68, 0.9869, 0.2003], ["Pr", 0.6443, 0.6776, 0.9989], ["O", 0.425, 0.1798, 0.1516], ["N", 0.8962, 0.1512, 0.4618], ["Pr", 0.9273, 0.6364, 0.1181], ["N", 0.9877, 0.1077, 0.218], ["N", 0.9107, 0.9121, 0.4222], ["O", 0.0139, 0.7839, 0.8031], ["O", 0.6697, 0.8916, 0.4524], ["Pr", 0.7337, 0.2946, 0.4381], ["O", 0.8637, 0.2716, 0.8021], ["O", 0.676, 0.529, 0.8575], ["O", 0.1124, 0.1893, 0.7967], ["O", 0.7955, 0.2021, 0.0871], ["Zr", 0.686, 0.5324, 0.25], ["O", 0.3389, 0.3635, 0.9836], ["O", 0.5797, 0.3336, 0.0293], ["Zr", 0.3274, 0.7237, 0.5881], ["O", 0.8772, 0.0162, 0.9353], ["O", 0.2111, 0.0343, 0.0995], ["N", 0.2062, 0.1443, 0.3628], ["O", 0.8373, 0.6297, 0.3087], ["O", 0.9715, 0.6922, 0.4962]]}, "run_times": ["r²SCAN and HSE06 on the channel's crystal in our DFT code (4 atoms): 11 s on 16 vCPUs (Intel Xeon).", "melt, quench and vibrations of the glass with PET-MAD, 6 runs (97 atoms): 1,571 to 1,630 s each on 4 vCPUs (AMD EPYC).", "r²SCAN relaxation of the glass in our DFT code, 6 runs (97 atoms): 340 to 2,204 s each on 16 vCPUs (AMD EPYC, Intel Xeon).", "levels of the glass in our DFT code, once with HSE06 and twice with dielectric-dependent PBE0, 6 runs (97 atoms): 282 to 773 s each on 16 vCPUs (AMD EPYC, Intel Xeon).", "melt and quench of the insulator on the channel with PET-MAD, 10 runs (273 atoms): 1,049 to 1,931 s each on 16 vCPUs (AMD EPYC).", "r²SCAN relaxation of the stack in our DFT code, 10 runs (363 atoms): 423 to 1,764 s each on 16 vCPUs (AMD EPYC, Intel Xeon)."]}